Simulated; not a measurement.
{"formula": "Bi2S3", "space_group": "Pnma", "property": "the elastic constants, and the bulk, shear and Young's moduli", "method": {"name": "small strains, starting from the crystal as relaxed in SCAN", "program": "VASP 6.6.1", "run_in": "SCAN", "as_run": ["VASP strained the relaxed crystal, in SCAN."], "in_general": "The cell is strained slightly along each independent direction, its atoms are relaxed, and the elastic constants are read from the stresses, in the ground state's own method and magnetic order. The moduli are Hill's means for a dense polycrystal at 0 K. They say how a perfect crystal gives at first, and nothing of when it yields or breaks. Our DFT code, VASP or ABINIT gives the forces and stresses, and our own scripts fit the constants to them. Outside our DFT code they also relax the atoms, and they correct VASP's stress for its cutoff."}, "notes": ["VASP strained the relaxed crystal, in SCAN."], "caution": "Some of these results are doubtful; see the notes after them.", "structure": {"cell": {"a": 11.545, "b": 3.996, "c": 11.142}, "sites": [["Bi", "4c", 0.0183, 0.25, 0.1735], ["Bi", "4c", 0.3428, 0.25, 0.9661], ["S", "4c", 0.0486, 0.25, 0.6292], ["S", "4c", 0.2133, 0.25, 0.3077], ["S", "4c", 0.3781, 0.25, 0.5555]], "relaxed_in": "SCAN", "starting_structure": "a measured one from the Crystallography Open Database"}, "values": {"bulk_modulus_in_GPa": null, "shear_modulus_in_GPa": null, "Young's_modulus_in_GPa": null}, "notes_on_the_results": {"notes": ["Stiffness: no reliable result. Two cells with opposite strains lie on average 0.04 meV per atom lower than they would if their stress were linear in the strain, so the stresses give no reliable elastic constants. That happens where the atoms are about to shift off their places, and any strain of that kind tips them.", "A linear fit to the stresses all the same gives, in GPa, C₁₁ = 29.9, C₁₂ = 15.0, C₁₃ = 15.3, C₂₂ = 90.8, C₂₃ = 24.8, C₃₃ = 62.3, C₄₄ = 28.8, C₅₅ = 21.2, C₆₆ = −0.6 (atoms relaxed under strains of about 1%, x along a and y in the plane of a and b). By those the crystal would be mechanically unstable. These numbers may be far off, and don't count as results."]}, "run_times": {"this_calculation": ["The learned potential PET-OMat, finite-difference Hessian to precondition DFT's relaxation, 7 runs (20 atoms): 9 to 11 s each on 4 vCPUs (Intel Xeon), summing to 71 s.", "VASP, SCAN relaxation in a fixed cell for the elastic constants, 7 runs (20 atoms, 40 k-points): from 13 min (4 steps) to 32 min (8 steps) on 16 vCPUs, summing to 2.6 h.", "Together these used 41 vCPU-hours."]}}